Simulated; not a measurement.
{"formula": "GaAl2(PO4)3", "space_group": "C2", "property": "Seebeck coefficient against doping and temperature", "of": {"carriers": "electrons"}, "method": {"name": "Boltzmann equation at a constant relaxation time, on r²SCAN's bands with spin–orbit coupling", "program": "The DFT code and BoltzTraP2 26.3.1", "known_error": "In our only tests with gaps over 1 eV in r²SCAN, on three oxides and TiCoSb, whose gaps reach 2.2 eV, it fell short of all 14 measured coefficients, typically by a third. Our checks add no k-points between the lines that a note describes, so a value can occasionally be off by several times what they show, above all where many bands cross near an edge, as in a supercell."}, "notes": ["Each mass is that of one parabolic band with as many electrons and the same conductivity or Seebeck coefficient.", "The values without an axis are for grains of all orientations side by side. In so low a symmetry the axes are the conductivity's principal ones, which are found anew at each doping and temperature.", "While one sign of carrier conducts, the coefficient depends on how the relaxation time changes with energy, and not on its length. The second set of values has scattering in proportion to the density of states, which in doped crystals missed measurements by more, nearly always falling short, and sometimes had the wrong sign.", "The highest power factor is sought among the dopings of 10¹⁷ to 10²¹ per cm³ that give the coefficient the carriers' own sign, and leave the Fermi level within 0.5 eV of the gap.", "Doping only moves the Fermi level in the static crystal's bands, which is crude at 10²¹ per cm³. Phonon drag and polarons are left out, and whether the crystal can be so doped or so heated isn't calculated.", "The remaining notes are on the crystal's structure and ground state.", "The gap in r²SCAN is typically 20 to 30% too narrow, by our tests."], "caution": "Some of these results are doubtful; see the notes after them.", "values": {"net_doping_per_cm3": [1e+18, 1e+19, 1e+20, 1e+21], "seebeck_coefficient_microvolt_per_K": {"300 K": [-428, -235, -81, null], "600 K": [-518, -322, -142, null], "900 K": [-570, -373, -184, -44]}, "seebeck_coefficient_with_scattering_by_density_of_states_microvolt_per_K": {"300 K": [-381, -191, -49, null], "600 K": [-466, -271, -97, null], "900 K": [-518, -321, -138, -30]}, "seebeck_coefficient_by_axis_microvolt_per_K": {"best conducting": {"300 K": [-430, -238, -85, null], "600 K": [-525, -329, -152, null], "900 K": [-581, -384, -197, -51]}, "second": {"300 K": [-429, -237, -84, null], "600 K": [-524, -328, -150, null], "900 K": [-579, -382, -194, -47]}, "third": {"300 K": [-423, -230, -72, null], "600 K": [-500, -303, -115, null], "900 K": [-537, -339, -143, 29]}}, "conductivity_over_relaxation_time_1e18_per_ohm_m_s": {"300 K": [0.046, 0.45, 4.3, null], "600 K": [0.043, 0.42, 4.0, null], "900 K": [0.04, 0.39, 3.7, 26]}, "conductivity_over_relaxation_time_by_axis_1e18_per_ohm_m_s": {"best conducting": {"300 K": [0.052, 0.52, 5.0, null], "600 K": [0.051, 0.5, 4.9, null], "900 K": [0.049, 0.49, 4.8, 40]}, "second": {"300 K": [0.045, 0.45, 4.3, null], "600 K": [0.044, 0.44, 4.2, null], "900 K": [0.042, 0.42, 4.1, 33]}, "third": {"300 K": [0.039, 0.39, 3.4, null], "600 K": [0.034, 0.34, 2.9, null], "900 K": [0.028, 0.28, 2.4, 4.9]}}, "fermi_level_above_the_conduction_band_bottom_eV": {"300 K": [-0.06, 0.0, 0.12, null], "600 K": [-0.18, -0.06, 0.1, null], "900 K": [-0.33, -0.14, 0.07, 0.5]}, "conductivity_mass_in_electron_masses": {"300 K": [0.62, 0.62, 0.66, null], "600 K": [0.66, 0.66, 0.7, null], "900 K": [0.71, 0.72, 0.75, 1.1]}, "seebeck_mass_in_electron_masses": {"300 K": [0.6, 0.6, 0.61, null], "600 K": [0.61, 0.61, 0.61, null], "900 K": [0.6, 0.6, 0.6, 0.49]}, "highest_power_factor_over_relaxation_time_1e10_W_per_m_K2_s": {"300 K": 3.2, "600 K": 8.1, "900 K": 13}, "doping_at_that_power_factor_per_cm3": {"300 K": 4e+19, "600 K": 1e+20, "900 K": 1e+20}, "seebeck_coefficient_at_that_power_factor_microvolt_per_K": {"300 K": -136, "600 K": -145, "900 K": -156}, "gap_of_these_bands_eV": 5.97}, "structure": {"cell": {"a": 8.539, "b": 4.942, "c": 10.993, "beta": 90.58}, "sites": [["Ga", "2a", 0, 0.0021, 0], ["Al", "4c", 0.2304, 0.6976, 0.3329], ["P", "2b", 0, 0.0005, 0.5], ["P", "4c", 0.2292, 0.6994, 0.8322], ["O", "4c", 0.06, 0.8204, 0.3974], ["O", "4c", 0.0674, 0.7994, 0.8721], ["O", "4c", 0.1304, 0.1819, 0.55], ["O", "4c", 0.1589, 0.212, 0.0578], ["O", "4c", 0.2068, 0.3771, 0.2699], ["O", "4c", 0.2108, 0.4106, 0.7849]], "relaxed_in": "r²SCAN", "starting_structure": "a calculated one from the Materials Project"}, "ground_state": {"method": "r²SCAN", "program": "dft", "energy_above_hull_meV_per_atom": 0, "magnetic_order": "none"}, "notes_on_the_results": {"notes": ["The bands have a gap of 5.97 eV, against a gap of 5.97 eV without spin–orbit coupling.", "Within 0.3 eV of their bottom, the conduction bands have minima at Γ (one valley).", "The sums count the calculated bands' states within 1.2 eV of the band edges, with BoltzTraP2's limit on the Fermi function's argument (fd._FD_XMAX) set to 60. For the second set, our script finds the mean squared velocity at each energy in bins of 0.005 meV, on up to eight randomly shifted k-meshes.", "BoltzTraP2 interpolated the bands from 495 k-points that symmetry leaves distinct, and misses further points near the edges by about 1 meV. The crystal's lattice planes lie up to 11.0 Å apart, so each k-point near a band edge was put on a line of 12 across the zone, at right angles to those planes. As a check, the sums were repeated with lines of half as many, and with a Fourier series that is smoother from one line to the next, each time with other random shifts. That changes the given tables of Seebeck coefficients and conductivities by 1% or less, with a coefficient's size taken as at least 86 μV/K and at most 500.", "A null Seebeck coefficient at one doping is where the Fermi level would lie over 0.5 eV beyond the gap, which wasn't calculated."]}, "run_times": {"this_property": ["r²SCAN+SOC single point with band energies, 3 runs (18 atoms, 50 k-points): from 39 s (bands at 57 k-points) to 69 s (bands at 121 k-points) on 16 vCPUs (Intel Xeon), summing to 2.5 min.", "r²SCAN+SOC single point with band energies, 2 runs (18 atoms, 50 k-points): 82 s (bands at 169 k-points) and 5.1 min (bands at 168 k-points) on 16 vCPUs (Intel Xeon).", "BoltzTraP2, band interpolation and Boltzmann transport, 3 runs (18 atoms, 22 bands): from 38 s to 46 s (both of those: 495 irreducible k-points) on 4 vCPUs (AMD EPYC), summing to 2.1 min.", "BoltzTraP2, band interpolation and search for valleys (18 atoms, 22 bands, 164 irreducible k-points): 3 s on 4 vCPUs (Intel Xeon).", "Together these used 2.5 vCPU-hours."]}}